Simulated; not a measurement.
{"formula": "CaAl12O19", "space_group": "P6_3mc", "property": "lattice thermal conductivity", "of": {"temperature_K": 600}, "method": {"name": "the phonons' Boltzmann equation with three-phonon, four-phonon and isotope scattering, and wave-like tunnelling between branches, on forces from r²SCAN", "program": "The DFT code, phono3py 4.13 and FourPhonon 1.3, with our own scripts for the force constants", "known_error": "In our test of r²SCAN near 300 K on 7 crystals with such strongly damped phonons, it was typically a factor of 1.4 from the measured value, and mostly too low."}, "notes": ["The crystal is taken as perfectly ordered, and any mixing of its elements on one kind of site, as in a solid solution, would usually lower the conductivity, and greatly if their masses differ widely.", "The conductivity is a mean over directions, for the perfect lattice as it is at 0 K, whether or not that survives to this temperature.", "The force constants were fitted to the forces in 24 randomly displaced supercells, with Born charges found by perturbation theory with r²SCAN.", "The strongest bonds set the cubic forces' share, which says little of a loosely held atom.", "The carriers' medians are weighted by the heat that each mode carries, and that of the free path needn't be the product of the other two. These medians follow whichever modes still carry the heat, so more scattering can raise them.", "Branches are counted from the lowest at each wavevector.", "The phonons' mesh has 75 wavevectors, and a listed mode's share of the heat is that of all its equivalent wavevectors together. The modes nearest Γ also stand for the longer waves that the mesh misses, so their shares, and those of the lowest frequencies, depend on the mesh.", "Tunnelling between branches is in the conductivity, and is left out of the shares of the heat and of the medians.", "An element's sites are numbered in the order in which the structure lists them.", "Wavevectors q are in the reciprocal axes of the conventional cell.", "The remaining notes are on the crystal's structure and ground state.", "The gap in r²SCAN is typically 20 to 30% too narrow, by our tests."], "caution": "Some of these results are doubtful; see the notes after them.", "values": {"conductivity_W_per_m_K": 2.7, "conductivity_by_axis_W_per_m_K": {"a": 3.0, "b": 3.0, "c": 2.1}, "isotopically_pure_conductivity_W_per_m_K": 2.8, "conductivity_in_100_nm_grains_W_per_m_K": 2.7, "conductivity_by_axis_within_one_100_nm_grain_W_per_m_K": {"a": 3.0, "b": 3.0, "c": 2.1}, "frequency_below_which_heat_is_carried_in_100_nm_grains_cm-1": {"50%": 255, "90%": 563}, "percent_of_heat_by_the_lowest_three_branches_in_100_nm_grains": 10, "lattice_thermal_diffusivity_mm2_per_s": 0.68, "isochoric_heat_capacity_MJ_per_m3_K": 3.99, "heat_carriers": {"median_free_path_nm": 1.0, "median_speed_km_per_s": 2.5, "median_lifetime_ps": 0.42, "percent_of_heat_capacity_that_carries_half_the_heat": 5.1}, "frequency_below_which_heat_is_carried_cm-1": {"50%": 254, "90%": 562}, "percent_of_heat_by_frequency_cm-1": {"0 to 100": 14, "100 to 200": 27, "200 to 300": 20, "300 to 400": 16, "400 to 500": 9, "500 to 600": 8, "600 to 700": 4, "over 700": 3}, "percent_of_heat_by_branch": {"1": 3, "2": 5, "3": 3, "4": 2, "5": 2, "6": 2, "7 to 192": 84}, "modes_that_carry_the_most_heat": [{"branch": 14, "at": "q = (1/5, 0, 1/3)", "equivalent_wavevectors": 12, "frequency_cm-1": 153, "speed_km_per_s": 6.9, "lifetime_ps": 0.36, "percent_of_heat": 4.3}, {"branch": 13, "at": "q = (1/5, 0, 0)", "equivalent_wavevectors": 6, "frequency_cm-1": 152, "speed_km_per_s": 8.3, "lifetime_ps": 0.36, "percent_of_heat": 3.6}, {"branch": 2, "at": "q = (1/5, 0, 0)", "equivalent_wavevectors": 6, "frequency_cm-1": 73, "speed_km_per_s": 4.6, "lifetime_ps": 0.83, "percent_of_heat": 2.5}, {"branch": 6, "at": "q = (1/5, 0, 1/3)", "equivalent_wavevectors": 12, "frequency_cm-1": 103, "speed_km_per_s": 3.8, "lifetime_ps": 1.1, "percent_of_heat": 2.2}, {"branch": 1, "at": "q = (0, 0, 1/3)", "equivalent_wavevectors": 2, "frequency_cm-1": 27, "speed_km_per_s": 5.2, "lifetime_ps": 5.4, "percent_of_heat": 1.8}, {"branch": 2, "at": "q = (0, 0, 1/3)", "equivalent_wavevectors": 2, "frequency_cm-1": 27, "speed_km_per_s": 5.2, "lifetime_ps": 5.4, "percent_of_heat": 1.8}, {"branch": 4, "at": "q = (0, 0, 1/3)", "equivalent_wavevectors": 2, "frequency_cm-1": 52, "speed_km_per_s": 4.6, "lifetime_ps": 3.6, "percent_of_heat": 1.7}, {"branch": 5, "at": "q = (0, 0, 1/3)", "equivalent_wavevectors": 2, "frequency_cm-1": 52, "speed_km_per_s": 4.6, "lifetime_ps": 3.6, "percent_of_heat": 1.7}], "heat_capacity_weighted_anharmonic_linewidth_percent_of_frequency": 5.5, "cubic_forces_at_classical_thermal_displacements_percent_of_harmonic": 16, "four_phonon_percent_of_heat_carrying_phonons_scattering": 15, "tunnelling_percent_of_conductivity": 65}, "structure": {"cell": {"a": 5.557, "c": 21.905}, "sites": [["Ca", "2b", "1/3", "2/3", 0.0007], ["Al", "2a", 0, 0, 0.0143], ["Al", "2a", 0, 0, 0.2553], ["Al", "2b", "1/3", "2/3", 0.2832], ["Al", "2b", "1/3", "2/3", 0.4466], ["Al", "2b", "1/3", "2/3", 0.5644], ["Al", "2b", "1/3", "2/3", 0.7271], ["Al", "6c", 0.1677, 0.8323, 0.8645], ["Al", "6c", 0.1693, 0.8307, 0.1463], ["O", "2a", 0, 0, 0.1048], ["O", "2a", 0, 0, 0.4027], ["O", "2b", "1/3", "2/3", 0.2005], ["O", "2b", "1/3", "2/3", 0.8097], ["O", "6c", 0.1547, 0.8453, 0.7026], ["O", "6c", 0.1556, 0.8444, 0.3067], ["O", "6c", 0.1811, 0.8189, 0.5059], ["O", "6c", 0.4965, 0.5035, 0.9047], ["O", "6c", 0.497, 0.503, 0.1064]], "relaxed_in": "r²SCAN", "starting_structure": "a calculated one from the Alexandria database"}, "ground_state": {"method": "r²SCAN", "program": "dft", "energy_above_hull_meV_per_atom": 2, "magnetic_order": "none"}, "notes_on_the_results": {"notes": ["The conductivity would be 9% higher without four-phonon scattering, and unchanged in the relaxation-time approximation.", "The grains' walls are taken to scatter every phonon. The conductivity in grains includes 1.8 W/(m K) of tunnelling, which was calculated again with the walls' scattering added to the modes' widths. The values by axis within one grain include tunnelling.", "Tunnelling isn't calculated again for the mean values without four-phonon scattering and with one isotope of each element, but is held at 1.8 W/(m K).", "By the fitted force constants, the lowest optical mode at Γ is 69 cm⁻¹, moving the atoms mostly perpendicular to c, with 45% of its kinetic energy on Al (14% on Al7 and 11% on Al8), 44% on O and 11% on Ca; and the lowest mode of the waves that double the cell, at A, is 40 cm⁻¹, moving the atoms mostly perpendicular to c, with 48% of its kinetic energy on Al (12% on Al7 and 12% on Al8) and 45% on O. Under 40 cm⁻¹ the fit can be off by tens of cm⁻¹, and can hide a weak instability. A mode can be low because its atoms are heavy, so these shares needn't show which atom is held most loosely.", "At 600 K its phonons are strongly damped. Heat then also shifts their frequencies, which is left out, and can change the value by a third or more.", "A separate calculation of its harmonic spectrum, by frozen waves, found no imaginary mode at its own wavevectors."]}, "run_times": {"this_property": ["Drawing of randomly displaced supercells: 6 s on 4 vCPUs (AMD EPYC).", "r²SCAN single point, 28 runs: from 18 s (192 atoms, 4 k-points) to 59 s (320 atoms, 4 k-points) on 16 vCPUs (AMD EPYC), summing to 16 min.", "r²SCAN DFPT permittivity and Born charges with their ground state (64 atoms, 32 k-points, further k-points of its own for the field's response): 37 s on 16 vCPUs (AMD EPYC).", "phono3py and FourPhonon, phonon Boltzmann transport with three-phonon scattering and randomly sampled four-phonon processes, after a fit of force constants to given forces (64 atoms, 75 three-phonon q-points): 15 min on 16 vCPUs (AMD EPYC).", "Together these used 8.7 vCPU-hours."]}}